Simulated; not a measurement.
{"formula": "Ti2N", "space_group": "P4_2/mnm", "property": "plasma frequency and Fermi velocity", "method": {"name": "r²SCAN", "program": "The DFT code and BoltzTraP2 26.3.1", "known_error": "In our tests on 28 metals, its plasma frequencies missed the measured ones by 13% in the median and were mostly too high, most of all in the magnets Fe and FeSn, at 1.7 and 2.6 times the measured."}, "notes": ["BoltzTraP2 interpolated the bands from 616 irreducible k-points. The sums over the Fermi surface are at 300 K, without spin–orbit coupling. The plasma frequency is Drude's, unscreened. All electrons are taken to have one mean free path λ, which isn't calculated. Correlations that make electrons heavier are left out."], "structure": {"cell": {"a": 4.936, "c": 3.022}, "sites": [["Ti", "4f", 0.2968, 0.2968, 0], ["N", "2a", 0, 0, 0]], "relaxed_in": "r²SCAN", "starting_structure": "a measured one from the Crystallography Open Database"}, "values": {"plasma_frequency_eV": 3.94, "rms_fermi_velocity_1e5_m_per_s": 4.02, "resistivity_times_mean_free_path_1e-16_ohm_m2": 13.0, "lowest_plasma_frequency_eV": 3.14, "highest_plasma_frequency_eV": 5.19, "resistivity_times_mean_free_path_along_best_axis_1e-16_ohm_m2": 7.43, "resistivity_times_mean_free_path_along_worst_axis_1e-16_ohm_m2": 20.7}, "ground_state": {"method": "r²SCAN", "program": "dft", "energy_above_hull_meV_per_atom": 0, "magnetic_order": "none"}, "notes_on_the_results": {"notes": ["The plasma frequency is 3.14 eV in the ab plane and 5.19 along c, with a root mean square of 3.94.", "The resistivity times λ is 20.7 × 10⁻¹⁶ Ω m² in the ab plane and 7.43 along c, with a harmonic mean of 13.0."]}, "run_times": {"this_property": ["r²SCAN single point with band energies, 4 runs (6 atoms, 576 k-points): from 6 s (bands at 110 k-points) to 8 s (bands at 320 k-points) on 4 vCPUs (AMD EPYC), summing to 29 s.", "r²SCAN single point with band energies (6 atoms, 576 k-points, bands at 616 k-points): 3 s on 16 vCPUs (AMD EPYC).", "BoltzTraP2, band interpolation and Boltzmann transport, 3 runs (6 atoms, 6 bands): from 5 s (110 irreducible k-points) to 7 s (616 irreducible k-points) on 4 vCPUs (AMD EPYC), summing to 17 s.", "Together these used 3.9 vCPU-minutes."]}}